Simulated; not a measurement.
{"material": "amorphous La₅₄Ti₄₆ oxide", "family": "amorphous high-κ oxides", "design": {"base": "La", "second": "Ti", "second_percent": 46, "third": null, "third_percent": 0, "fourth": null, "fourth_percent": 0, "nitrogen": 0}, "nominal_atomic_percent": {"La": 19.78, "O": 63.37, "Ti": 16.85}, "method": "One cell of this glass, which learned potentials quenched from the melt and DFT then relaxed. One cell's values scatter about the glass's. Springs kept the hot anions from pairing. So fast a quench leaves more disorder than a real glass has, and the composition may really crystallise or unmix. VASP then calculated the cells in r²SCAN+rVV10 at one k-point, without spin. A cell counts as relaxed if no force is over 0.15 eV/Å. A learned potential proposes how the ions follow a strain or a field, and directions in which it slides are pinned. That can leave one cell's modulus a fifth too high. The moduli are Voigt's averages, an upper bound. Neighbours are counted within 1.32 times the cation's usual distance to its three nearest anions, and their means are over the cations. The mean bond length averages each kind of bond's median. The formation energy is from the elements' crystals and molecules, whose runs had their own cutoff and k-meshes, with no correction. The electrons' responses are plain r²SCAN's. The spectrum is of independent electrons on a finer mesh, with the empty bands raised by HSE06's shift. Tauc's line is fitted where α is 30,000 to 200,000 per cm, and no gap is given where it ends well below the cells' lowest transitions. The index is at 633 nm, from ε∞ in a finite field, with that spectrum's dispersion.", "check_against_measurements": {"summary": "Against measurements on dense films and bulk glasses of oxides and oxynitrides, this method's mean error, and its root-mean-square error in a change, were: density 1% low and 5% (45 cases); Young's modulus 18% low and 21% (29 cases); index 1% high and 3% (34 cases); dielectric constant κ 3% low and 37% (76 cases); Tauc gap 13% low and 23% (31 cases, and 1 with no value). Over amorphous materials of all sorts, they were 1% high and 2% for 50 bond lengths, and 1% high and 13% for 53 coordination numbers. No formation energy or thermal conductivity was compared.", "properties": {"density": {"bar": "met", "least_change_taken_as_resolved": "12%"}, "Young's modulus": {"bar": "missed, with an error in a change of 21% (23% among films), against a bar of 11% and 64% for predicting no change", "least_change_taken_as_resolved": "26%"}, "refractive index": {"bar": "missed, with an error in a change of 4.1% among films, against a bar of 3.5% and 19% for predicting no change", "least_change_taken_as_resolved": "7%"}, "dielectric constant κ": {"bar": "missed, with an error in a change of 37% (45% among films), against a bar of 15% and 90% for predicting no change", "least_change_taken_as_resolved": "57%"}, "Tauc gap": {"bar": "missed, with an error in a change of 23%, against a bar of 9% and 39% for predicting no change", "least_change_taken_as_resolved": "26%"}, "mean bond length": {"bar": "missed, with an error in a change of 2.7% among films, against a bar of 2% and 22% for predicting no change", "least_change_taken_as_resolved": "4%"}, "mean coordination number": {"bar": "missed, with an error in a change of 13% (15% among films), against a bar of 10% and 69% for predicting no change", "least_change_taken_as_resolved": "17%"}}}, "known_limit": "In the comparison with measurements, five of nine films with much La or Zr had a calculated κ of 1.6 to 1.8 times the measured one, though two of LaLuO₃ had a third too little. So a rise in κ that comes from adding either may not be real.", "atoms_in_the_cell": {"La": 20, "O": 64, "Ti": 17}, "density_g_per_cm3": 5.427, "youngs_modulus_gpa": 92.208, "mean_coordination": 6.459, "mean_bond_length_angstrom": 2.285, "formation_energy_ev_per_atom": -3.62, "static_dielectric_constant": 23.567, "refractive_index": 2.157, "tauc_gap_ev": 4.506, "bulk_modulus_gpa": 92.794, "shear_modulus_gpa": 34.551, "electronic_dielectric_constant": 4.467, "hse06_gap_between_levels_at_gamma_ev": 4.387, "failures": [], "structure_from_the_learned_potential": {"cubic_cell_side_angstrom": 11.244, "positions_angstrom": {"La": [[9.732, 6.473, 10.151], [10.487, 6.349, 5.288], [5.187, 2.54, 8.419], [0.776, 3.274, 7.955], [8.744, 1.656, 1.956], [3.748, 4.961, 6.113], [2.307, 8.695, 4.617], [9.185, 2.875, 5.516], [11.176, 10.206, 7.334], [9.675, 8.946, 2.65], [6.774, 7.307, 4.265], [1.218, 3.466, 3.732], [4.961, 9.723, 2.085], [6.063, 4.731, 0.212], [3.921, 9.926, 9.638], [5.875, 2.939, 3.799], [1.22, 6.622, 1.817], [1.487, 0.3, 0.923], [8.387, 10.918, 10.19], [7.659, 8.507, 7.692]], "O": [[3.495, 10.951, 5.314], [2.17, 9.406, 8.017], [1.519, 1.238, 4.575], [7.384, 4.022, 8.963], [1.541, 4.267, 1.489], [8.985, 10.211, 8.133], [5.231, 5.513, 4.291], [8.215, 3.92, 2.918], [2.051, 9.42, 11.128], [3.342, 7.594, 2.643], [3.603, 5.313, 0.166], [8.636, 6.371, 8.003], [6.192, 0.87, 9.794], [11.082, 10.984, 2.472], [0.468, 10.092, 5.063], [2.731, 10.53, 2.793], [1.917, 3.566, 10.283], [8.021, 6.109, 0.674], [4.173, 0.097, 0.377], [0.326, 7.779, 3.568], [4.379, 4.077, 2.146], [10.306, 5.025, 0.835], [10.765, 5.099, 3.311], [10.395, 2.1, 3.721], [9.584, 2.333, 7.85], [8.543, 10.841, 3.335], [2.696, 2.009, 2.062], [7.518, 1.533, 4.645], [11.127, 2.22, 0.753], [6.615, 10.798, 6.308], [6.099, 6.542, 6.935], [0.685, 7.786, 6.418], [8.725, 1.975, 10.692], [5.66, 6.494, 1.807], [5.124, 8.988, 4.839], [9.754, 0.384, 5.672], [4.393, 5.085, 8.599], [8.177, 8.497, 10.452], [3.322, 7.225, 6.649], [1.041, 6.118, 10.687], [10.882, 10.64, 10.518], [10.456, 4.091, 9.678], [5.242, 8.943, 7.864], [7.237, 8.587, 2.044], [4.511, 2.791, 10.882], [1.278, 0.982, 7.287], [8.854, 6.779, 3.394], [5.052, 0.752, 3.053], [8.34, 8.94, 5.319], [0.088, 4.105, 5.886], [0.012, 8.134, 9.025], [3.723, 2.392, 4.815], [4.165, 0.426, 7.587], [3.076, 2.901, 7.267], [6.549, 2.594, 1.328], [10.774, 8.07, 0.667], [2.59, 5.428, 3.943], [3.267, 7.337, 9.389], [1.715, 5.544, 8.108], [6.142, 6.753, 9.818], [6.069, 3.767, 6.596], [8.265, 5.137, 5.715], [7.028, 0.043, 0.939], [5.442, 8.847, 0.002]], "Ti": [[9.169, 5.301, 2.321], [11.171, 0.365, 4.208], [5.718, 1.162, 0.319], [2.506, 5.559, 9.867], [8.143, 10.954, 5.074], [4.195, 5.887, 2.811], [3.353, 0.864, 3.58], [7.284, 5.16, 7.234], [3.206, 3.498, 0.789], [4.91, 6.837, 8.542], [1.911, 7.593, 7.763], [8.943, 3.079, 9.327], [6.92, 7.82, 0.4], [0.38, 9.01, 10.57], [4.99, 10.118, 6.317], [0.285, 3.807, 0.137], [2.855, 1.197, 6.425]]}}, "structure_relaxed_by_dft": {"cubic_cell_side_angstrom": 11.22, "positions_angstrom": {"La": [[9.773, 6.615, 10.105], [10.45, 6.202, 5.268], [5.332, 2.541, 8.523], [0.773, 3.289, 8.016], [8.588, 1.647, 2.062], [3.704, 4.926, 6.229], [2.17, 8.448, 4.533], [9.167, 2.779, 5.624], [11.024, 10.206, 7.156], [9.64, 8.809, 2.403], [6.76, 7.121, 4.27], [1.159, 3.385, 3.538], [4.986, 9.61, 2.174], [6.279, 4.653, 0.617], [3.913, 9.819, 9.724], [5.628, 2.701, 3.931], [1.526, 7.119, 1.285], [1.462, 0.292, 1.035], [8.581, 11.044, 10.148], [7.828, 8.456, 7.816]], "O": [[3.223, 10.687, 5.538], [1.747, 9.227, 8.514], [1.326, 0.999, 3.587], [7.416, 4.043, 8.939], [1.721, 4.607, 1.494], [8.771, 10.462, 8.011], [5.199, 5.344, 4.44], [8.026, 4.068, 2.355], [2.049, 9.34, 11.218], [3.412, 7.471, 2.705], [3.726, 5.485, 0.078], [8.742, 6.233, 7.856], [6.312, 0.842, 9.795], [10.725, 10.967, 2.089], [0.298, 10.022, 4.804], [2.72, 10.183, 2.844], [1.98, 3.722, 10.292], [8.122, 6.287, 0.663], [4.227, 0.031, 0.415], [0.354, 7.594, 3.277], [4.364, 4.071, 2.178], [10.581, 5.49, 0.907], [10.478, 4.744, 3.461], [10.263, 2.05, 3.772], [9.629, 2.321, 8.023], [8.755, 10.729, 3.476], [2.731, 2.131, 1.641], [7.524, 1.553, 4.458], [11.16, 2.565, 1.037], [6.395, 10.937, 6.144], [6.159, 6.506, 6.917], [0.633, 7.79, 6.434], [8.654, 2.161, 10.839], [5.736, 6.36, 2.115], [5.147, 8.902, 4.824], [9.66, 0.381, 5.701], [4.431, 5.119, 8.602], [8.069, 8.704, 10.423], [3.27, 7.412, 6.553], [1.2, 6.44, 10.229], [11.165, 10.912, 10.174], [10.478, 4.203, 9.796], [5.356, 8.87, 7.878], [7.211, 8.559, 2.043], [4.707, 2.872, 10.84], [1.208, 1.008, 7.144], [8.885, 6.764, 3.434], [4.816, 0.559, 3.306], [8.26, 8.946, 5.487], [0.064, 4.002, 5.963], [10.492, 8.453, 8.866], [3.346, 2.115, 4.999], [4.134, 0.289, 7.781], [3.132, 2.844, 7.517], [6.33, 2.358, 1.606], [10.797, 8.352, 0.353], [2.6, 5.305, 4.189], [3.453, 7.376, 9.26], [1.847, 5.54, 7.874], [6.343, 6.727, 9.812], [6.117, 3.652, 6.594], [8.226, 5.052, 5.589], [7.095, 11.198, 0.936], [5.298, 8.665, 0.081]], "Ti": [[9.245, 5.367, 2.263], [10.828, 0.233, 3.912], [5.744, 1.078, 0.33], [2.772, 5.573, 9.775], [8.089, 10.838, 5.16], [4.127, 5.735, 2.995], [3.135, 0.424, 3.917], [7.328, 5.108, 7.173], [3.265, 3.519, 0.684], [5.111, 6.862, 8.565], [1.911, 7.452, 7.712], [8.967, 3.188, 9.43], [6.927, 7.861, 0.342], [0.487, 9.211, 10.124], [4.963, 9.938, 6.312], [0.392, 4.052, 0.261], [2.93, 1.179, 6.71]]}}, "run_times": ["melt and quench on the learned potential PET-MAD-S 1.6 (with VASP's single points, to correct its pressure), 6 runs (101 atoms): 7,228 to 13,974 s each on 4 vCPUs (AMD EPYC).", "r²SCAN+rVV10 relaxation in VASP, 6 runs (101 atoms): 634 to 3,073 s each on 16 vCPUs (AMD EPYC, Intel Xeon).", "r²SCAN response to a field in VASP, 4 runs (101 atoms): 1,892 to 6,715 s each on 16 vCPUs (AMD EPYC, Intel Xeon).", "r²SCAN+rVV10 force constants in VASP, 4 runs (101 atoms): 1,545 to 2,763 s each on 16 vCPUs (AMD EPYC).", "r²SCAN+rVV10 elastic constants in VASP, 6 runs (101 atoms): 1,385 to 4,797 s each on 16 vCPUs (AMD EPYC, Intel Xeon).", "HSE06 levels in VASP, 4 runs (101 atoms): 408 to 704 s each on 16 vCPUs (AMD EPYC, Intel Xeon).", "r²SCAN optical spectrum in VASP, 4 runs (101 atoms): 908 to 2,322 s each on 16 vCPUs (AMD EPYC, Intel Xeon)."]}